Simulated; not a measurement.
{"material": "amorphous SiO₂/largely crystalline HfO₂ with an oxide layer of 75% Gd and 25% Th", "family": "dipole layers between amorphous silica and largely crystalline hafnia", "design": {"dopant": "Gd", "codopant": "Th", "share": 25}, "added_cations_1e14_per_cm2": {"Gd": 5.44, "Th": 1.81}, "method": "Learned potentials made this structure. NEP89 quenched the two films, and PET-MAD relaxed them, and then, with every mass set to 25 u, melted the middle of the stack at 5000 K, held it at 3200 K for 4.5 ps, cooled it to 1400 K in 9 ps and then to 100 K, and relaxed it. r²SCAN in VASP at 420 eV (PAW, Γ point, dipole correction) then relaxed it for up to 12 steps, towards 0.12 eV/Å. Atoms tagged 0 stayed where the potentials put them, and those tagged 2 moved as one body. A threshold shift is the vacuum step of a blank, which is the same stack with a layer of HfO₂, less this stack's. The learned potential is poor for open 4f shells, so it melted Y in place of Gd, and only the DFT relaxation tells the two apart. There Gd is trivalent, with its 4f electrons held in the core, so their levels are left out of the gap. Our DFT code has no PAW file of Eu, Gd or Yb with 4f in the core, so VASP calculated these cells. The undoped ones are our DFT code's.", "check_against_measurements": "This method missed its check: for six elements, differences between mean shifts were 0.32 V off, where 0.25 was allowed and predicting no change gives 0.44. That supports a large change's direction, and not its size. The other quantities are unchecked. Measured with Gd alone, in other stacks: about −0.35 V from a cap of unknown dose, though +0.11 V without the gate's silicon overlayer (Caraveo-Frescas et al., Applied Physics Letters, 2012). No measured shift was compared for Th.", "limits": "There is no silicon channel, gate metal or fixed charge, and the layer was put at the interface by hand. The potentials have no explicit long-range electrostatics. PET-MAD's energies favour large dipoles more than r²SCAN's do, so it probably exaggerates differences between layers. The slab's free faces can set its gap. The melt's height is fixed by an assumed volume for each oxide, which the added thickness mostly repeats.", "note": "This is one small glass. Its step scatters from glass to glass by 0.6 to 1.2 V, depending on the layer, so only the mean of many is a prediction. A state's shares are of its weight inside VASP's PAW spheres, and another division would give other shares.", "zero_of_the_shifts": "The blank only adds HfO₂ to HfO₂, which should shift nothing, yet its vacuum step lies 0.26 ± 0.05 V from that of the stack with no layer, for an unknown cause. So the zero of these shifts is unsure by about that much, and those from the blank were mostly more negative than the measured ones.", "threshold_shift_of_all_cells_V": {"mean": -0.355, "standard_error": 0.073, "cells": 128, "mean_from_the_stack_with_no_layer": -0.09}, "r2SCAN": {"vacuum_step_hafnia_less_silica_eV": -0.779, "slab_gap_eV": 3.783, "highest_filled_state_shares": {"Si": 0.0, "O": 0.93, "Hf": 0.04, "Gd": 0.01, "Th": 0.02}, "lowest_empty_state_shares": {"Si": 0.0, "O": 0.22, "Hf": 0.77, "Gd": 0.0, "Th": 0.0}, "threshold_shift_V": -1.196, "largest_force_left_eV_per_angstrom": 0.088, "dopants": {"Gd": {"effective_coordination_number": 5.26, "oxygen_bond_angstrom": 2.304, "share_of_its_oxygens_on_Si": 0.23, "share_of_its_oxygens_on_Hf": 0.81}, "Th": {"effective_coordination_number": 5.43, "oxygen_bond_angstrom": 2.334, "share_of_its_oxygens_on_Si": 0.18, "share_of_its_oxygens_on_Hf": 0.82}}, "Si_O_Si_bridges": 42, "oxygens_on_one_Si": 12, "O_O_bonds": 0}, "structure_from_the_learned_potentials": {"cell_angstrom": [10.5, 10.5, 29.0], "elements": "Si Si O O O Si O Si Si O O Si O O Si O O O O O O Si O O Si Si Si Si O O O Si O O O O Si O Si O O O O O Si O O O Si O O Si O Si O O Si O O O Si O Si O O O O O Si O Si O O O O Hf O Hf O Hf O O Hf O Hf Hf O O Hf O O O Hf O Hf O Hf O O O Hf O Hf O Hf Hf O Hf O O O O O O O O O O O O Hf O O O O Hf Hf O O Hf O O O Hf Hf Hf O Hf O O Hf O O O Gd O O O Gd O Gd O Th Gd O O O O Gd O Gd Th O O O", "tags": "011011000100011110110110101111011001110111111100100100111010000011000100212111112222122221121212211111221112212111212121221212121222212221112211111111111111111111111", "positions_angstrom": [[5.265, 9.789, 6.126], [7.523, 5.784, 9.188], [5.31, 4.929, 17.722], [4.364, 3.748, 6.531], [8.568, 5.236, 10.326], [1.32, 1.732, 18.112], [2.082, 4.79, 7.182], [4.171, 7.804, 8.139], [0.012, 1.104, 6.853], [5.094, 8.044, 11.943], [4.382, 6.175, 7.859], [0.307, 8.926, 5.861], [2.952, 1.602, 7.336], [0.917, 0.959, 11.708], [9.621, 9.098, 10.933], [0.36, 3.061, 13.282], [3.044, 2.994, 14.706], [5.263, 8.869, 7.504], [8.873, 1.658, 12.338], [0.641, 8.516, 11.119], [6.665, 4.502, 8.652], [3.612, 8.266, 11.284], [1.81, 2.94, 9.053], [0.81, 10.486, 5.965], [7.973, 0.931, 11.136], [8.231, 9.89, 6.098], [1.007, 7.056, 11.818], [6.06, 6.754, 11.679], [5.332, 2.874, 13.498], [3.042, 9.656, 11.881], [0.596, 0.721, 8.351], [5.965, 3.965, 12.413], [9.115, 9.102, 12.479], [3.448, 6.298, 5.49], [4.139, 8.991, 5.2], [7.338, 7.121, 12.586], [2.505, 0.626, 11.487], [5.661, 3.442, 10.92], [2.056, 1.378, 8.669], [2.633, 7.089, 11.809], [9.119, 8.105, 9.732], [9.103, 0.034, 10.359], [6.451, 6.646, 10.097], [6.884, 0.082, 11.989], [10.095, 4.697, 10.212], [3.316, 1.7, 12.366], [1.498, 8.148, 5.07], [10.365, 4.466, 8.658], [10.393, 2.2, 12.033], [6.758, 9.815, 5.44], [2.825, 8.132, 7.281], [6.337, 3.085, 9.494], [8.307, 6.558, 7.951], [2.994, 7.885, 5.673], [3.862, 8.148, 9.686], [2.812, 0.678, 9.892], [3.958, 1.958, 13.838], [8.932, 0.849, 6.49], [0.558, 5.788, 10.898], [9.318, 9.075, 5.172], [3.603, 5.219, 6.751], [0.397, 2.699, 6.742], [4.455, 2.186, 7.138], [5.073, 0.924, 6.3], [4.292, 0.675, 14.717], [10.233, 3.232, 10.829], [5.297, 2.321, 8.536], [10.45, 8.149, 7.28], [1.056, 3.74, 7.851], [5.341, 5.465, 12.357], [9.045, 8.014, 8.109], [8.076, 9.159, 7.531], [2.126, 5.821, 23.87], [7.238, 10.45, 17.774], [9.122, 5.821, 23.866], [9.455, 4.245, 16.968], [8.582, 7.878, 14.762], [3.772, 1.188, 19.85], [1.079, 0.196, 17.756], [7.207, 0.24, 19.708], [9.115, 3.012, 23.926], [2.121, 0.571, 23.876], [0.373, 1.863, 23.504], [0.377, 0.609, 21.92], [7.252, 9.106, 13.441], [9.128, 9.7, 22.406], [9.127, 0.572, 23.878], [0.372, 3.336, 22.118], [3.874, 7.111, 23.502], [7.92, 10.492, 14.807], [2.752, 5.046, 17.848], [5.623, 8.261, 23.929], [7.822, 9.05, 16.506], [5.619, 0.571, 23.862], [3.9, 5.12, 19.537], [7.382, 0.604, 21.92], [2.125, 4.449, 22.399], [5.79, 4.519, 20.238], [2.065, 4.715, 20.35], [7.878, 4.532, 18.27], [3.864, 3.749, 16.689], [3.747, 5.468, 15.575], [9.119, 4.446, 22.4], [7.36, 5.857, 21.92], [0.46, 5.962, 19.756], [3.702, 8.644, 19.258], [5.752, 1.674, 19.892], [5.617, 4.451, 22.403], [2.126, 3.013, 23.927], [9.388, 7.217, 19.818], [2.124, 8.263, 23.928], [5.466, 9.615, 20.233], [2.363, 9.802, 20.292], [9.557, 4.287, 20.306], [7.378, 8.582, 22.117], [9.122, 10.127, 20.224], [5.619, 5.819, 23.881], [0.585, 4.54, 15.653], [3.862, 0.602, 21.915], [8.163, 2.092, 19.476], [5.624, 9.692, 22.399], [5.616, 3.011, 23.927], [1.757, 7.452, 19.188], [3.875, 8.578, 22.109], [4.795, 6.938, 19.396], [3.869, 1.862, 23.496], [0.97, 2.558, 15.069], [3.871, 3.325, 22.102], [2.239, 2.318, 16.915], [7.373, 7.11, 23.504], [0.377, 8.582, 22.107], [0.378, 5.858, 21.915], [7.366, 3.331, 22.108], [9.999, 2.367, 20.156], [0.377, 7.115, 23.498], [2.125, 9.699, 22.401], [3.878, 5.854, 21.918], [6.329, 3.229, 18.656], [7.088, 7.523, 17.641], [10.476, 5.736, 17.817], [7.369, 1.865, 23.498], [9.129, 8.261, 23.93], [10.468, 2.689, 18.205], [8.156, 4.691, 15.493], [1.712, 6.342, 16.429], [6.12, 8.493, 15.094], [5.929, 2.728, 16.584], [0.281, 6.915, 13.252], [7.353, 6.319, 19.532], [7.484, 2.009, 9.987], [2.842, 10.147, 16.158], [3.823, 0.052, 18.267], [7.461, 2.373, 14.888], [10.476, 9.123, 14.595], [1.719, 1.895, 19.69], [9.721, 8.94, 16.927], [7.467, 4.035, 13.01], [4.09, 3.034, 18.767], [8.804, 5.912, 13.788], [1.134, 0.562, 14.858], [0.106, 9.072, 18.987], [5.273, 6.867, 16.426], [9.465, 2.413, 15.807], [3.678, 8.194, 17.243], [1.72, 8.336, 15.473]]}, "structure_after_r2SCAN": {"cell_angstrom": [10.5, 10.5, 29.0], "elements": "Si Si O O O Si O Si Si O O Si O O Si O O O O O O Si O O Si Si Si Si O O O Si O O O O Si O Si O O O O O Si O O O Si O O Si O Si O O Si O O O Si O Si O O O O O Si O Si O O O O Hf O Hf O Hf O O Hf O Hf Hf O O Hf O O O Hf O Hf O Hf O O O Hf O Hf O Hf Hf O Hf O O O O O O O O O O O O Hf O O O O Hf Hf O O Hf O O O Hf Hf Hf O Hf O O Hf O O O Gd O O O Gd O Gd O Th Gd O O O O Gd O Gd Th O O O", "tags": "011011000100011110110110101111011001110111111100100100111010000011000100212111112222122221121212211111221112212111212121221212121222212221112211111111111111111111111", "positions_angstrom": [[5.265, 9.789, 6.126], [7.522, 5.787, 9.177], [5.539, 5.165, 17.6], [4.364, 3.748, 6.531], [8.568, 5.242, 10.314], [1.522, 2.069, 18.002], [2.082, 4.79, 7.182], [4.171, 7.804, 8.139], [0.012, 1.104, 6.853], [5.146, 8.105, 11.917], [4.382, 6.175, 7.859], [0.307, 8.926, 5.861], [2.952, 1.602, 7.336], [1.003, 1.022, 11.732], [9.712, 9.141, 10.86], [0.334, 3.18, 13.223], [3.163, 3.175, 14.54], [5.263, 8.869, 7.504], [8.929, 1.67, 12.262], [0.731, 8.535, 10.998], [6.665, 4.502, 8.652], [3.666, 8.313, 11.269], [1.824, 2.943, 9.045], [0.81, 10.486, 5.965], [8.053, 0.946, 11.04], [8.231, 9.89, 6.098], [1.091, 7.11, 11.769], [6.146, 6.85, 11.649], [5.483, 2.987, 13.452], [3.079, 9.691, 11.889], [0.596, 0.721, 8.351], [6.114, 4.048, 12.36], [9.244, 9.184, 12.406], [3.448, 6.298, 5.49], [4.139, 8.991, 5.2], [7.437, 7.249, 12.52], [2.587, 0.677, 11.478], [5.746, 3.474, 10.903], [2.056, 1.378, 8.669], [2.711, 7.092, 11.732], [9.141, 8.118, 9.722], [9.204, 0.074, 10.262], [6.48, 6.705, 10.057], [6.966, 0.076, 11.864], [10.098, 4.715, 10.21], [3.458, 1.77, 12.271], [1.498, 8.148, 5.07], [10.365, 4.466, 8.658], [10.439, 2.245, 12.001], [6.758, 9.815, 5.44], [2.825, 8.132, 7.281], [6.365, 3.083, 9.467], [8.307, 6.558, 7.951], [2.994, 7.885, 5.673], [3.889, 8.205, 9.668], [2.838, 0.683, 9.874], [4.092, 2.109, 13.733], [8.932, 0.849, 6.49], [0.524, 5.809, 10.95], [9.318, 9.075, 5.172], [3.603, 5.219, 6.751], [0.397, 2.699, 6.742], [4.455, 2.186, 7.138], [5.073, 0.924, 6.3], [4.457, 0.852, 14.63], [10.273, 3.235, 10.768], [5.297, 2.321, 8.536], [10.45, 8.149, 7.28], [1.056, 3.74, 7.851], [5.474, 5.537, 12.323], [9.045, 8.014, 8.109], [8.076, 9.159, 7.531], [2.335, 6.171, 23.714], [7.498, 10.725, 17.646], [9.331, 6.171, 23.711], [9.651, 4.489, 16.863], [8.715, 8.04, 14.682], [3.985, 1.495, 19.712], [1.252, 0.546, 17.618], [7.429, 0.547, 19.571], [9.324, 3.361, 23.77], [2.33, 0.92, 23.72], [0.582, 2.212, 23.348], [0.586, 0.959, 21.765], [7.384, 9.216, 13.391], [9.337, 10.05, 22.251], [9.336, 0.922, 23.722], [0.581, 3.685, 21.962], [4.083, 7.46, 23.347], [8.108, 10.663, 14.685], [3.024, 5.407, 17.668], [5.832, 8.61, 23.774], [8.024, 9.286, 16.398], [5.828, 0.92, 23.707], [4.095, 5.411, 19.38], [7.59, 0.953, 21.764], [2.334, 4.798, 22.243], [5.986, 4.821, 20.098], [2.272, 5.018, 20.196], [8.096, 4.774, 18.139], [4.104, 3.988, 16.552], [4.025, 5.643, 15.392], [9.328, 4.796, 22.245], [7.569, 6.207, 21.765], [0.693, 6.269, 19.593], [3.887, 8.948, 19.154], [5.968, 1.965, 19.728], [5.826, 4.8, 22.247], [2.335, 3.363, 23.771], [9.632, 7.509, 19.645], [2.333, 8.613, 23.773], [5.686, 9.931, 20.097], [2.584, 10.15, 20.16], [9.754, 4.628, 20.171], [7.587, 8.931, 21.962], [9.298, 10.389, 20.11], [5.828, 6.168, 23.725], [0.668, 4.785, 15.428], [4.071, 0.951, 21.759], [8.411, 2.377, 19.361], [5.834, 10.042, 22.244], [5.825, 3.361, 23.771], [1.99, 7.765, 19.168], [4.084, 8.927, 21.954], [4.988, 7.231, 19.176], [4.078, 2.211, 23.341], [1.121, 2.777, 14.96], [4.08, 3.675, 21.946], [2.415, 2.678, 16.8], [7.582, 7.46, 23.349], [0.586, 8.931, 21.952], [0.587, 6.208, 21.76], [7.575, 3.681, 21.952], [10.225, 2.715, 20.05], [0.586, 7.464, 23.343], [2.334, 10.049, 22.245], [4.087, 6.204, 21.763], [6.53, 3.523, 18.537], [7.295, 7.785, 17.518], [10.726, 5.992, 17.652], [7.578, 2.214, 23.343], [9.338, 8.61, 23.774], [10.688, 3.047, 18.12], [8.298, 4.818, 15.401], [1.893, 6.534, 16.111], [6.277, 8.725, 15.044], [6.087, 2.957, 16.501], [0.465, 7.071, 13.249], [7.605, 6.585, 19.41], [7.538, 2.02, 9.903], [3.018, 10.394, 16.063], [4.03, 0.349, 18.153], [7.659, 2.535, 14.842], [10.633, 9.355, 14.464], [1.938, 2.211, 19.572], [9.938, 9.198, 16.757], [7.625, 4.108, 12.926], [4.274, 3.338, 18.652], [8.976, 6.047, 13.713], [1.295, 0.824, 14.727], [0.314, 9.375, 18.86], [5.394, 7.135, 16.446], [9.663, 2.616, 15.806], [3.789, 8.499, 17.163], [1.932, 8.585, 15.285]]}, "run_times": ["melt and quench of 2 cells with the learned potential PET-MAD, 64 runs (165 atoms): 2,091 to 6,829 s each on 4 vCPUs (AMD EPYC, Intel Xeon).", "r²SCAN relaxation in VASP, 128 runs (165 atoms): 1,042 to 4,880 s each on 16 vCPUs (AMD EPYC, Intel Xeon).", "HSE06 single point in VASP, 4 runs (165 atoms): 1,781 to 2,546 s each on 16 vCPUs (AMD EPYC)."]}